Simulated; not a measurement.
{"formula": "Na2Al2Te3S", "space_group": "C2", "property": "orbital make-up of the electronic states", "method": {"name": "r²SCAN+rVV10, with Löwdin's projections of the states", "program": "our DFT code", "known_error": "In our tests on 61 crystals, our DFT code and VASP agreed within 0.05 eV on a centre and 1 point on a share nine times in ten, but another choice of orbitals often changes a share by 10 to 60% of itself, and typically moves a centre by 0.1 eV, or by 0.3 for an early metal's d and 0.7 for a metal's p."}, "notes": ["Our DFT code projects the states on free atoms' orbitals, made orthogonal by Löwdin's method, and our own script averages over energy, so counts and shares are approximate.", "A shell's centre is the mean energy of the middle 80% of its filled states, over all its element's atoms, and its marks are the means around their 10% and 90% points. Its count includes its share of the bonds, so a formally empty shell has one too.", "Energies are from the valence-band top, and states are counted down to −17 eV. A shell may have gaps between its marks, so its centre is a mean and needn't be a level. Weight in a distant band can pull a mark far out, and the centre too.", "The shares of the highest filled and the lowest empty state are means over any states that are degenerate with them. Those within 0.3 eV can differ, since a flatter band nearby can outweigh that state.", "These states are calculated without spin–orbit coupling, which would split Te 5p.", "The remaining notes are on the crystal's structure and ground state.", "The gap in r²SCAN+rVV10 is typically 20 to 30% too narrow, by our tests."], "caution": "Some of these results are doubtful; see the notes after them.", "values": {"filled_shells": {"Al 3p": {"electrons_per_atom": 1.8, "centre_eV": null, "lower_mark_eV": null, "upper_mark_eV": -1.3}, "Te 5s": {"electrons_per_atom": 1.7, "centre_eV": -10.34, "lower_mark_eV": -10.8, "upper_mark_eV": -7.4}, "Te 5p": {"electrons_per_atom": 4.7, "centre_eV": -1.58, "lower_mark_eV": -3.9, "upper_mark_eV": -0.4}, "S 3p": {"electrons_per_atom": 4.9, "centre_eV": -2.68, "lower_mark_eV": -5.1, "upper_mark_eV": -1.1}}, "shares_within_0.3_eV_of_the_valence_band_top_percent": {"Te 5p": 89, "S 3p": 4, "Al 3p": 3, "Te 5s": 1, "the rest": 3}, "shares_within_0.3_eV_of_the_conduction_band_bottom_percent": {"Al 3p": 26, "Te 5s": 9, "Te 5p": 7, "S 3p": 3, "the rest": 55}, "shares_of_the_highest_filled_state_percent": {"Te 5p": 88, "Al 3p": 6, "S 3p": 3, "Te 5s": 2, "the rest": 1}, "shares_of_the_lowest_empty_state_percent": {"Al 3p": 16, "Te 5s": 15, "Te 5p": 4, "S 3p": 2, "the rest": 63}}, "structure": {"cell": {"a": 11.656, "b": 7.054, "c": 6.856, "beta": 122.37}, "sites": [["Na", "4c", 0.0936, 0, 0.8271], ["Al", "4c", 0.1172, 0.5416, 0.3831], ["Te", "2a", 0, 0.3438, 0], ["Te", "4c", 0.2497, 0.288, 0.7051], ["S", "2b", 0, 0.7107, 0.5]], "relaxed_in": "r²SCAN+rVV10", "starting_structure": "a calculated one from the Open Quantum Materials Database"}, "ground_state": {"method": "r²SCAN+rVV10", "program": "our DFT code", "energy_above_hull_meV_per_atom": 17, "magnetic_order": "none"}, "notes_on_the_results": {"notes": ["Part of Al 3p lies far down, among the s bands, which pull its lower mark down to −11.3 eV, and can pull its centre too, which comes out at −4.76 eV, so neither is given as a value.", "The rest of the states lies in shells that aren't named, such as most elements' outer s, or in no orbital, as between the atoms. At the conduction-band bottom it is so large that the named shells are a poor description. Most metals' empty p shells aren't projected on, so their neighbours' counts and shares take in part of that weight."]}, "run_times": {"this_property": ["Our DFT code, r²SCAN+rVV10 single point with density of states (8 atoms, 5×5×5 k-mesh, 10×10×10 k-mesh for the density of states): 48 s on 16 vCPUs (Intel Xeon)."]}}